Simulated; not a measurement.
{"formula": "Ti3O3N2", "space_group": "Cmcm", "property": "point defect", "of": {"defect": "Cl on O's site", "site": ["O", "8f", 0, 0.0449, 0.118]}, "method": {"name": "HSE06 supercell at one k-point, with the atoms held where r²SCAN left them after a search in PBEsol, and corrected for its size", "program": "VASP 6.6.1, with our DFT code for the band gap and the permittivities, and pydefect 0.10.1 for the correction", "known_error": "Twenty donors' levels were 0.13 eV from measured ones on average, but the eight deeper than 0.1 eV were 0.3 off and the worst 1.2."}, "notes": ["Charges from +1 to −1 were calculated, in a supercell of 80 atoms whose images lie 9.7 Å apart. There, at one mean-value k-point, away from Γ, VASP relaxed nine defect structures with PBEsol, and then, with r²SCAN, the best at each charge that the defect held. A relaxation stops, often at its first step in the second functional, once it is predicted to gain under 4 meV more in the first or 8 meV in the second, and that gain is counted. One that runs out of steps may have up to 50 meV left. The size correction (after Kumagai and Oba) uses a static permittivity of 22 to 58 by axis. Of two sites it is on the one that is lowest at a charge of +1, by 0.58 eV in PBEsol. Its other charges were started only there, and on another site its levels may differ.", "Only the nearest neighbours are listed, so longer bonds may be left out.", "In such a compound of Ti, HSE06's gap may be too wide as well as too narrow, and the levels' depths err with it.", "The remaining notes are on the crystal's structure and ground state.", "The gap in r²SCAN is typically 20 to 30% too narrow, by our tests."], "caution": "Some of these results are doubtful; see the notes after them.", "values": {"host_band_gap_eV": 2.73, "stable_charges": [1, 0], "further_charges_may_be_stable": true, "transition_levels": [{"charges": "+1/0", "above_valence_band_eV": null, "below_conduction_band_eV": null}]}, "structure": {"cell": {"a": 3.814, "b": 9.749, "c": 9.833}, "sites": [["Ti", "4c", 0, 0.1992, 0.25], ["Ti", "8f", 0, 0.1433, 0.5528], ["O", "4c", 0, 0.7511, 0.25], ["O", "8f", 0, 0.0449, 0.118], ["N", "8f", 0, 0.3071, 0.0772]], "relaxed_in": "r²SCAN", "starting_structure": "a calculated one from the Materials Project"}, "ground_state": {"method": "r²SCAN", "program": "our DFT code", "energy_above_hull_meV_per_atom": 14, "magnetic_order": "none"}, "notes_on_the_results": {"notes": ["VASP then ran HSE06 on two of the defect's structures and on the perfect cell, with the atoms held. Those are the states that were stable in r²SCAN or might become so, and the hybrid hasn't tested any other charge. The valence-band top is the perfect cell's highest level, moved by r²SCAN's step from its k-point to the true top, and the gap of 2.7 eV is HSE06's by our DFT code.", "As the Fermi level rises through the gap, the defect's charge goes from +1 to 0. (+1/0) isn't settled: at a charge of 0, the search for a trapped electron found only one that has at most a quarter of its orbital on any one atom, and whose depth this method can't give. It isn't known whether the defect can turn negative.", "Counting from the valence-band top, the study from r²SCAN's energies, in the same gap, has (+1/0) not settled.", "At a charge of +1, it has 3 Ti at 2.35 to 2.52 Å, 3 O at 2.62 to 2.78 Å and 2 N at 2.66 to 2.82 Å, where O had 3 Ti at 1.93 to 1.99 Å, 2 O at 2.48 to 2.60 Å and 1 N at 2.59 Å, and lies 0.9 Å off the site.", "In HSE06 some of the charge is in a band at a charge of 0, so that state is left out.", "At a charge of −1 the extra electrons spread widely from each of the search's usual starting structures that settled in PBEsol, whose conduction band lies too low. So four distorted starting structures were relaxed again at a k-point where that band lies 0.14 eV higher. None gave a settled structure with those electrons localised in the gap. A DX centre isn't ruled out.", "These further numbers aren't settled. A state at a charge of 0 isn't counted, since some of the charge is in a band. If it is counted, then by HSE06's own states, at +1 and 0, (+1/0) lies 0.02 eV inside the conduction band. The energy of an electron in a wide orbital depends on the cell. At its one k-point, the perfect crystal's lowest empty level lies 0.25 eV above the conduction-band bottom, and the electron gains up to 0.14 eV by exchange with itself.", "Another form of this crystal is 4 meV per atom lower, so this one may be unstable to a distortion that this supercell can't hold."]}, "run_times": {"this_property": ["Our DFT code, r²SCAN single point (16 atoms, 48 k-points): 15 s on 4 vCPUs (Intel Xeon).", "Our DFT code, HSE06 single point with band energies (16 atoms, 81 k-points, bands at 3 k-points): 98 s on 16 vCPUs (AMD EPYC).", "Our DFT code, r²SCAN single point with band energies (16 atoms, 108 k-points, bands at 4 k-points): 11 s on 4 vCPUs (AMD EPYC).", "Our DFT code, r²SCAN DFPT Γ-point phonons, permittivity and Born charges with their ground state (16 atoms, 80 k-points, further k-points of its own for the field's response): 36 s on 16 vCPUs (AMD EPYC).", "pydefect, finite-size charge corrections, 13 runs: 2 to 3 s each on 4 vCPUs, summing to 31 s.", "Its runs, timed or not, include those on the perfect crystal, and the semilocal search for the defect's structures."]}}